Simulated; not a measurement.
{"material": "P4/mmm TiAl(001) on Pm-3m Ti₃AlC(100)", "family": "joints between two conductors", "design": {"substrate": "Ti3AlC", "film": "TiAl", "fit": 1}, "method": "One abrupt interface between two stoichiometric slabs in vacuum, at 0 K, with the film strained to the substrate. Each crystal was relaxed beforehand in r²SCAN+rVV10 in VASP. The learned potential PET-MAD ranked its faces and endings, and with D3 chose the arrangement, and but for a ferromagnet set the film's thinning and inner displacements and each slab's far face, which DFT holds as they are. r²SCAN+rVV10 in our DFT code (PAW, 480 eV, dipole correction) relaxed up to 6 Å on each side of the interface, and the same atoms of each slab alone, for up to three pairs of endings. The values are those of the pair with the highest work of separation less what its two cuts cost in the potential.", "check_against_measurements": {"summary": "The works were compared with published values for 30 pairs. The 6 pairs of solid elements, whose values rest on estimated surface energies, were 0.27 J/m² off (root mean square), but the 24 of a metal on a carbide, nitride or boride, mostly measured as liquid drops and then raised by 28% (the median by which the solid metals' calculated surface energies exceed their liquids' measured surface tensions), were 1.3 J/m² too high on average, and their differences hardly beat predicting none (1.15 against 1.26 J/m²). The work functions of 41 faces, nearly all of elements, were 0.31 eV off, and 0.11 eV too low on average. Works between other compounds, and the distance, are unchecked. About a fifth of the library was added after this comparison: most of its magnets, ordered alloys and semimetals, every crystal of over 24 atoms, and those with Pr, Nd or a noble gas.", "properties": {"work of separation": {"bar": "missed, with an error in a change of 1.18 J/m², against a bar of 0.45 and 1.44 for predicting no change", "least_change_taken_as_resolved": "1.45 J/m²"}, "contact potential": {"bar": "missed, with an error in a change of 0.41 eV, against a bar of 0.30 and 0.82 for predicting no change", "least_change_taken_as_resolved": "0.45 eV"}}}, "known_limit": "Where a line on other endings gives only their values, their warnings weren't printed. Such an ending may have a field, charge in its bands, next to no gap or rearranged atoms, as about half of those in a test of junctions did.", "warnings": ["Nothing tests whether the two crystals would react, or whether this interface could be grown. Other faces, endings or oxygen contents can give very different values."], "substrate": {"formula": "Ti3AlC", "space_group": "Pm-3m", "lattice_lengths_A": [4.163, 4.163, 4.163], "face": "(100)", "cells_in_the_ending": 1, "outer_planes_before_relaxing": "Ti₂C, TiAl at 2.1 Å", "bare_work_function_eV": 4.38}, "film": {"formula": "TiAl", "space_group": "P4/mmm", "lattice_lengths_A": [2.806, 2.806, 4.061], "face": "(001)", "cells_in_the_ending": 1, "outer_planes_before_relaxing": "Ti, Al at 2.0 Å", "bare_work_function_eV": 4.71}, "fit": "9 cells of TiAl(001) on 4 of Ti₃AlC(100), with [010] along [010], in 69.3 Å² and 114 atoms; the film is strained by −1.1% and −1.1% in the plane and +1.3% along its normal", "values": {"work_of_separation_J_per_m2": 4.02, "shortest_distance_across_A": 2.05, "contact_potential_eV": 0.33}, "standard_errors": {}, "definitions": {"work_of_separation_J_per_m2": "The energy to part the interface into two relaxed slabs, with the film still strained.", "shortest_distance_across_A": "The shortest distance between an atom of the substrate and one of the film.", "contact_potential_eV": "The film's work function less the substrate's, on the bare faces that join."}, "search": ["the learned potential PET-MAD, with D3's dispersion, relaxed 32 placings of 4 pairs of endings, and has a work of separation of 4.31 J/m² for this one", "Ti₃AlC ends, before relaxing and in one cell of its face, in Ti₂C, TiAl at 2.1 Å", "TiAl ends, before relaxing and in one cell of its face, in Ti, Al at 2.0 Å"], "other_endings": ["in the same DFT with Ti₃AlC ending in TiAl, Ti₂C at 2.1 Å, which ranks 0.70 J/m² behind: contact potential +0.92 eV and work of separation 3.33 J/m²", "in the same DFT with TiAl ending in Al, Ti at 2.0 Å, which ranks 1.10 J/m² behind: contact potential −0.13 eV and work of separation 2.95 J/m²"], "bonding": "shortest distance across 2.05 Å (Ti–C, the film's atom first); contacts within 1.17 times their covalent radii and 0.7 Å of both atoms' shortest: Ti–C 13.0 per nm² at 2.05–2.49 Å, Ti–Ti 17.3 per nm² at 2.59–2.78 Å", "structure": {"cell_A": [[8.326, 0.0, 0.0], [0.0, 8.326, 0.0], [0.0, 0.0, 35.84]], "symbols": "Ti Al Ti Ti C Ti Al Ti Ti C Ti Al Ti Ti C Ti Al Ti Ti C Ti Al Ti Ti C Ti Al Ti Ti C Ti Al Ti Ti C Ti Al Ti Ti C Ti Al Ti Ti C Ti Al Ti Ti C Ti Al Ti Ti C Ti Al Ti Ti C Al Ti Al Ti Al Ti Al Ti Al Ti Al Ti Al Ti Al Ti Al Ti Al Ti Al Ti Al Ti Al Ti Al Ti Al Ti Al Ti Al Ti Al Ti Al Ti Al Ti Al Ti Al Ti Al Ti Al Ti Al Ti Al Ti Al Ti", "substrate_atoms": 60, "positions_from_the_learned_potential_A": [[2.08, 2.08, 6.61], [0.0, 0.0, 6.69], [0.0, 2.08, 8.63], [2.08, 8.33, 8.64], [2.08, 2.08, 8.63], [2.08, 2.08, 10.7], [0.0, 0.0, 10.71], [0.0, 2.08, 12.77], [2.08, 8.32, 12.77], [2.08, 2.08, 12.77], [2.08, 2.08, 14.85], [0.03, 8.3, 14.82], [8.31, 2.09, 16.66], [2.08, 0.03, 16.84], [2.08, 2.09, 17.13], [2.08, 6.25, 6.61], [0.0, 4.17, 6.69], [0.0, 6.24, 8.63], [2.08, 4.16, 8.64], [2.08, 6.24, 8.63], [2.08, 6.25, 10.7], [0.0, 4.17, 10.71], [0.0, 6.24, 12.77], [2.09, 4.17, 12.77], [2.08, 6.25, 12.77], [2.08, 6.25, 14.86], [0.04, 4.2, 14.82], [8.3, 6.24, 16.84], [2.09, 4.14, 16.84], [2.08, 6.25, 17.65], [6.24, 2.08, 6.61], [4.17, 0.0, 6.69], [4.16, 2.08, 8.63], [6.25, 8.33, 8.64], [6.24, 2.08, 8.63], [6.25, 2.08, 10.7], [4.16, 0.0, 10.71], [4.16, 2.08, 12.77], [6.25, 8.32, 12.77], [6.24, 2.08, 12.74], [6.25, 2.08, 14.78], [4.13, 8.29, 14.81], [4.18, 2.08, 16.65], [6.24, 0.02, 16.66], [6.24, 2.09, 16.85], [6.24, 6.25, 6.61], [4.17, 4.17, 6.69], [4.16, 6.24, 8.63], [6.25, 4.16, 8.64], [6.24, 6.24, 8.63], [6.25, 6.25, 10.7], [4.16, 4.17, 10.71], [4.16, 6.25, 12.77], [6.25, 4.17, 12.77], [6.24, 6.25, 12.77], [6.25, 6.25, 14.85], [4.13, 4.2, 14.81], [4.19, 6.25, 16.84], [6.24, 4.15, 16.65], [6.25, 6.25, 17.13], [4.86, 0.7, 29.23], [3.47, 2.08, 27.28], [4.86, 0.7, 25.21], [3.48, 2.08, 23.17], [4.87, 0.71, 21.09], [3.35, 2.08, 19.1], [7.64, 0.7, 29.23], [6.25, 2.08, 27.28], [7.64, 0.7, 25.21], [6.25, 2.08, 23.17], [7.62, 0.71, 21.09], [6.25, 2.09, 18.9], [2.08, 0.7, 29.23], [0.7, 2.08, 27.28], [2.09, 0.7, 25.21], [0.69, 2.08, 23.17], [2.09, 0.69, 21.15], [0.82, 2.09, 19.1], [4.86, 6.25, 29.23], [3.47, 7.63, 27.28], [4.86, 6.25, 25.21], [3.48, 7.64, 23.18], [4.85, 6.25, 21.15], [3.44, 7.6, 19.12], [7.64, 6.25, 29.23], [6.25, 7.63, 27.28], [7.64, 6.25, 25.21], [6.25, 7.64, 23.16], [7.65, 6.25, 21.15], [6.24, 7.52, 19.1], [2.08, 6.25, 29.23], [0.7, 7.63, 27.28], [2.09, 6.25, 25.21], [0.69, 7.64, 23.18], [2.09, 6.25, 21.19], [0.72, 7.61, 19.12], [4.86, 3.47, 29.23], [3.47, 4.86, 27.28], [4.86, 3.47, 25.21], [3.48, 4.85, 23.18], [4.88, 3.46, 21.09], [3.45, 4.89, 19.12], [7.64, 3.47, 29.23], [6.25, 4.86, 27.28], [7.64, 3.47, 25.21], [6.25, 4.85, 23.16], [7.63, 3.46, 21.09], [6.25, 4.98, 19.1], [2.08, 3.47, 29.23], [0.7, 4.86, 27.28], [2.09, 3.47, 25.21], [0.69, 4.85, 23.18], [2.09, 3.48, 21.15], [0.73, 4.89, 19.12]], "relaxed_positions_A": [[2.08, 2.08, 6.61], [0.0, 0.0, 6.69], [0.0, 2.08, 8.63], [2.08, 8.33, 8.64], [2.08, 2.08, 8.63], [2.08, 2.08, 10.7], [0.0, 0.0, 10.71], [0.01, 2.08, 12.8], [2.08, 8.32, 12.77], [2.08, 2.08, 12.8], [2.08, 2.08, 14.89], [0.04, 8.29, 14.83], [8.32, 2.08, 16.67], [2.08, 0.04, 16.85], [2.08, 2.08, 17.18], [2.08, 6.25, 6.61], [0.0, 4.17, 6.69], [0.0, 6.24, 8.63], [2.08, 4.16, 8.64], [2.08, 6.24, 8.63], [2.08, 6.25, 10.7], [0.0, 4.17, 10.71], [0.01, 6.25, 12.77], [2.08, 4.17, 12.77], [2.08, 6.25, 12.83], [2.08, 6.25, 14.93], [0.04, 4.2, 14.83], [8.29, 6.25, 16.85], [2.08, 4.13, 16.85], [2.08, 6.25, 17.57], [6.24, 2.08, 6.61], [4.17, 0.0, 6.69], [4.16, 2.08, 8.63], [6.25, 8.33, 8.64], [6.24, 2.08, 8.63], [6.25, 2.08, 10.7], [4.16, 0.0, 10.71], [4.16, 2.08, 12.8], [6.25, 8.32, 12.8], [6.25, 2.08, 12.76], [6.25, 2.08, 14.82], [4.13, 8.29, 14.83], [4.18, 2.08, 16.67], [6.25, 0.01, 16.67], [6.25, 2.08, 16.92], [6.24, 6.25, 6.61], [4.17, 4.17, 6.69], [4.16, 6.24, 8.63], [6.25, 4.16, 8.64], [6.24, 6.24, 8.63], [6.25, 6.25, 10.7], [4.16, 4.17, 10.71], [4.16, 6.25, 12.77], [6.25, 4.17, 12.8], [6.25, 6.25, 12.8], [6.25, 6.25, 14.89], [4.13, 4.2, 14.83], [4.2, 6.25, 16.85], [6.25, 4.15, 16.67], [6.25, 6.25, 17.18], [4.86, 0.7, 29.19], [3.47, 2.08, 27.24], [4.86, 0.7, 25.17], [3.48, 2.08, 23.15], [4.87, 0.71, 21.1], [3.35, 2.08, 19.12], [7.63, 0.7, 29.19], [6.25, 2.08, 27.24], [7.63, 0.7, 25.17], [6.25, 2.08, 23.15], [7.62, 0.71, 21.1], [6.25, 2.08, 18.97], [2.08, 0.7, 29.19], [0.7, 2.08, 27.24], [2.08, 0.7, 25.17], [0.69, 2.08, 23.15], [2.08, 0.67, 21.14], [0.82, 2.08, 19.12], [4.86, 6.25, 29.19], [3.47, 7.63, 27.24], [4.86, 6.25, 25.17], [3.48, 7.64, 23.17], [4.83, 6.25, 21.14], [3.44, 7.61, 19.15], [7.63, 6.25, 29.19], [6.25, 7.63, 27.24], [7.63, 6.25, 25.17], [6.25, 7.64, 23.15], [7.66, 6.25, 21.14], [6.25, 7.51, 19.12], [2.08, 6.25, 29.19], [0.7, 7.63, 27.24], [2.08, 6.25, 25.17], [0.69, 7.64, 23.17], [2.08, 6.25, 21.17], [0.72, 7.61, 19.14], [4.86, 3.47, 29.19], [3.47, 4.86, 27.24], [4.86, 3.47, 25.17], [3.48, 4.85, 23.17], [4.88, 3.46, 21.1], [3.45, 4.88, 19.14], [7.63, 3.47, 29.19], [6.25, 4.86, 27.24], [7.63, 3.47, 25.17], [6.25, 4.85, 23.15], [7.62, 3.46, 21.1], [6.25, 4.99, 19.12], [2.08, 3.47, 29.19], [0.7, 4.86, 27.24], [2.08, 3.47, 25.17], [0.69, 4.85, 23.17], [2.08, 3.5, 21.14], [0.72, 4.89, 19.15]], "largest_force_eV_per_A": 0.015}, "run_times": ["structure search with the learned potential PET-MAD and D3 (114 atoms): 133 s on 16 vCPUs (Intel Xeon).", "r²SCAN+rVV10 relaxation of a slab in our DFT code, 7 runs (54 to 114 atoms): 30 to 324 s each on 16 vCPUs (AMD EPYC, Intel Xeon).", "r²SCAN+rVV10 single point of a slab in our DFT code, 7 runs (54 to 114 atoms): 15 to 250 s each on 16 vCPUs (AMD EPYC, Intel Xeon)."]}